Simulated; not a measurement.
{"formula": "Ho4Ni2InGe4", "space_group": "C2/m", "property": "optical response and colour of a metal", "method": {"name": "r²SCAN", "program": "our DFT code", "known_error": "In our tests on 21 metals, its reflectance near 633 nm missed the measured one by 4 percentage points in the median, but by 19 to 28 in copper, TiN and AuAl₂, and in an earlier test by 38 in VN."}, "notes": ["The spectrum is that of independent particles, without local fields or spin–orbit coupling. The free electrons' damping isn't calculated, but taken as 0.1 eV. The transitions between bands are smeared by 0.1 eV, and their lifetimes, which would smooth peaks and dips, are left out.", "A reflectance is a flat surface's at normal incidence, and the colour is that of its mirror reflection in daylight. They and ε are means over polarisations. The film is free-standing and has that mean ε, and the sunlight is AM1.5G. The sphere is far smaller than the wavelength, and a value for a range is a mean over photon energy.", "The 4f electrons of Ho are held in the core, so every transition from or to them is missing.", "The lowest plasmon is taken as the first energy at which ε₁ rises through zero with an ε₂ under 2, or under 5 if that zero is sharp. The strongest peak of energy loss can lie far higher. Over 8 eV ε₁ often grazes zero, so the plasmon can be many eV wide, and another zero could have counted. Its energy hasn't been tested against measurement.", "The remaining notes are on the crystal's structure and ground state.", "Ho is calculated as trivalent, with its 4f electrons held in the core, so their moment and levels are left out. Its PAW file is pslibrary's, regenerated with an added f projector that was set by agreement with VASP."], "values": {"unscreened_plasma_energy_of_free_electrons_eV": 2.56, "least_unscreened_plasma_energy_over_polarisations_eV": 2.15, "polarisation_of_plasmon_and_onset": "in the direction in which the crystal conducts best", "lowest_plasmon_eV": 15.4, "interband_onset_eV": null, "reflectance_percent": {"450 nm": 47, "550 nm": 50, "633 nm": 51, "650 nm": 51}, "permittivity_at_633_nm": {"ε1": 5.8, "ε2": 21}, "interband_ε2": {"0.5 eV": 34, "0.75 eV": 23, "1 eV": 25, "1.25 eV": 25, "1.5 eV": 22, "2 eV": 21, "3 eV": 15, "5 eV": 9.3}, "colour_CIELAB": {"L*": 76, "a*": 0, "b*": 3, "C*": 3}, "sunlight_absorbed_by_an_opaque_piece_percent": 49, "daylight_through_a_10_nm_film_percent": 23, "width_of_hyperbolic_range_eV": 0.0, "absorption_of_a_small_sphere_in_water_um2_per_um3": {"400 to 700 nm": 13, "700 to 1350 nm": 4.9}, "mean_interband_ε2_from_800_to_2500_nm": 25}, "structure": {"cell": {"a": 15.366, "b": 4.201, "c": 6.98, "beta": 108.72}, "sites": [["Ho", "4i", 0.3444, 0, 0.0618], ["Ho", "4i", 0.407, 0, 0.6074], ["Ni", "4i", 0.2158, 0, 0.6485], ["In", "2a", 0, 0, 0], ["Ge", "4i", 0.0646, 0, 0.6627], ["Ge", "4i", 0.2048, 0, 0.2749]], "relaxed_in": "r²SCAN", "starting_structure": "a measured one from the Crystallography Open Database"}, "ground_state": {"method": "r²SCAN", "program": "our DFT code", "energy_above_hull_meV_per_atom": 0, "magnetic_order_without_4f_moments": "none"}, "notes_on_the_results": {"notes": ["The free electrons' plasma energy is 2.56 eV (3.0 along b, 2.5 at 40° from a and 2.1 at 21° from c). The plasmon is given for light polarised in the direction in which the crystal conducts best. That polarisation's ε₁ first rises through zero at 0.75 eV, but with an ε₂ of 24 that is too damped to count as a plasmon. The lowest zero that is sharp, or has little loss, is the plasmon at 15.40 eV.", "For light polarised in the direction in which the crystal conducts best, the ε₂ of the transitions between bands is already over 1 at 0.3 eV, the lowest energy that is looked at, so no onset is given. A clear window, in which it stays under 1 just above the plasmon, is looked for only where the plasmon lies under 5 eV.", "At 633 nm, depending on the polarisation, the reflectance runs from 46 to 54%, a contrast of 9 points by the unrounded values.", "The absorption of a small sphere of it in water has no strong, clear peak between 0.5 and 5 eV, but rises to 55 μm² per μm³ by 5 eV. The sphere's plasmon needs ε₁ near −3.5 and a small ε₂.", "From 3.03 eV to 5.38 eV, ε₁ is negative for one polarisation and positive for another, and that is the widest of several such stretches. But to count as hyperbolic it has to be larger in size than ε₂ in both, and no such range is 0.05 eV wide. Within that stretch it comes nearest at 4.32 eV, where ε is −2.3 + 11i at 35° from a and 2.1 + 10i along b."]}, "run_times": {"this_property": ["Our DFT code, r²SCAN single point with independent-particle optics (11 atoms, 300 k-points, 92 empty bands): 17 min on 16 vCPUs (AMD EPYC)."]}}